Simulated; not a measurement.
{"formula": "Sr3Co(CN)3", "space_group": "P6_3/m", "property": "elastic stiffness", "method": {"name": "r²SCAN, from the stresses under strains of about 1% with the atoms relaxed, at 0 K", "program": "dft", "known_error": "In our tests of r²SCAN on semiconductors and insulators without moments, the bulk modulus was typically 6% from the measured one (167 crystals), and the shear modulus 4%, mostly too high (57)."}, "notes": ["The constants are the independent ones, in Voigt's notation, with x along a and y in the plane of a and b.", "The first three moduli are a polycrystal's, as Hill's means of Reuss's and Voigt's bounds, and they give the sound speeds and the Debye temperature. The hydrostatic bulk modulus is a single crystal's, in the limit of zero pressure. The minimum conductivity is Cahill's estimate of what vibrations alone would carry in the same solid fully disordered, at high temperature, and isn't the crystal's.", "An elastically stable crystal can still have unstable vibrations.", "The remaining notes are on the crystal's structure and ground state.", "The gap in r²SCAN is typically 20 to 30% too narrow, by our tests."], "values": {"bulk_modulus_GPa": 66.4, "shear_modulus_GPa": 27.9, "young_modulus_GPa": 73.3, "poisson_ratio": 0.32, "elastically_stable": true, "elastic_constants_GPa": {"C11": 114, "C12": 68.0, "C13": 23.9, "C33": 139, "C44": 21.8}, "density_g_per_cm3": 3.78, "hydrostatic_bulk_modulus_GPa": 66.2, "bulk_modulus_bounds_GPa": [66.2, 66.5], "shear_modulus_bounds_GPa": [25.7, 30.1], "universal_anisotropy_index": 0.86, "bulk_over_shear_modulus": 2.38, "young_moduli_along_x_y_z_GPa": [72.9, 72.9, 133], "linear_compressibilities_along_x_y_z_per_TPa": [4.76, 4.76, 5.56], "longitudinal_sound_speed_km_per_s": 5.24, "transverse_sound_speed_km_per_s": 2.72, "mean_sound_speed_km_per_s": 3.04, "debye_temperature_K": 348, "minimum_lattice_thermal_conductivity_W_per_m_K": 0.88}, "structure": {"cell": {"a": 8.68, "c": 5.389}, "sites": [["Sr", "6h", 0.372, 0.0655, 0.25], ["Co", "2c", "1/3", "2/3", 0.25], ["C", "6h", 0.1492, 0.6957, 0.25], ["N", "6h", 0.0236, 0.7248, 0.25]], "relaxed_in": "r²SCAN", "starting_structure": "a calculated one from the Materials Project"}, "ground_state": {"method": "r²SCAN", "program": "dft", "energy_above_hull_meV_per_atom": 0, "magnetic_order": "none"}, "run_times": {"this_property": ["r²SCAN relaxation in a fixed cell for the elastic constants, 5 runs (20 atoms, 96 k-points): from 9 s (2 steps) to 43 s (6 steps) on 16 vCPUs (AMD EPYC), summing to 1.9 min."]}}